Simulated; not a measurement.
{"formula": "Ag2CdSnS4", "space_group": "I-42m", "property": "infrared spectrum", "method": {"name": "r²SCAN+rVV10, from the harmonic vibrations at Γ and the Born charges, with the response to a field in r²SCAN", "program": "dft", "known_error": "In our tests of r²SCAN on 200 measured infrared and Raman lines of 41 crystals, half of the frequencies were within 1.6% and nine in ten within 7%, soft ones worst, but no intensity was compared with a measurement."}, "notes": ["By symmetry, the optical modes are 2A1 + 2B1, seen in Raman spectra alone; 4B2 + 6E, seen in both Raman and infrared spectra; and A2, seen in neither.", "The lines are at their harmonic, transverse frequencies. Stability away from Γ wasn't calculated. Only some are described one by one, mostly the strongest. Intensities are areas, averaged over directions and for a mole of the formula as it's written. A relative one has the largest as 100. Brackets give the direction of the field that is absorbed. Only the main shares of the kinetic energy are given. A line with no motion named may still stretch bonds.", "The values leave out spin–orbit coupling.", "The remaining notes are on the crystal's structure and ground state.", "r²SCAN+rVV10 puts Cu's and Ag's filled d levels too high, so such a compound's gap is typically 0.6 to 1.1 eV too narrow, and can close."], "caution": "Some of these results are doubtful; see the notes after them.", "values": {"infrared_active_lines": 10, "strongest_line_cm-1": 329, "its_intensity_km_per_mol": 615, "total_intensity_km_per_mol": 1918, "highest_polar_longitudinal_frequency_cm-1": 356, "lines": [{"frequency_cm-1": 31, "symmetry": "E (⊥ c)", "relative_intensity": 0, "raman_active": true, "kinetic_energy": "Ag 48%, Cd 32%"}, {"frequency_cm-1": 124, "symmetry": "B2 (∥ c)", "relative_intensity": 3, "raman_active": true, "kinetic_energy": "Ag 60%, Sn 23%"}, {"frequency_cm-1": 127, "symmetry": "E (⊥ c)", "relative_intensity": 8, "raman_active": true, "kinetic_energy": "Cd 36%, Sn 33%, Ag 22%"}, {"frequency_cm-1": 201, "symmetry": "E (⊥ c)", "relative_intensity": 81, "raman_active": true, "kinetic_energy": "S 81%", "motion": "stretches Ag–S"}, {"frequency_cm-1": 253, "symmetry": "E (⊥ c)", "relative_intensity": 39, "raman_active": true, "kinetic_energy": "S 87%"}, {"frequency_cm-1": 258, "symmetry": "B2 (∥ c)", "relative_intensity": 42, "raman_active": true, "kinetic_energy": "S 78%"}, {"frequency_cm-1": 329, "symmetry": "E (⊥ c)", "relative_intensity": 100, "raman_active": true, "kinetic_energy": "S 81%, Sn 19%", "motion": "stretches Sn–S"}, {"frequency_cm-1": 342, "symmetry": "B2 (∥ c)", "relative_intensity": 38, "raman_active": true, "kinetic_energy": "S 80%, Sn 20%", "motion": "stretches Sn–S"}], "all_absorbing_lines_cm-1": [31, 57, 65, 124, 127, 201, 253, 258, 329, 342], "their_relative_intensities": [0, 0, 0, 3, 8, 81, 39, 42, 100, 38]}, "structure": {"cell": {"a": 5.704, "c": 11.89}, "sites": [["Ag", "4d", 0, 0.5, 0.25], ["Cd", "2a", 0, 0, 0], ["Sn", "2b", 0, 0, 0.5], ["S", "8i", 0.24, 0.24, 0.3784]], "relaxed_in": "r²SCAN+rVV10", "starting_structure": "a calculated one from the Alexandria database"}, "ground_state": {"method": "r²SCAN+rVV10", "program": "dft", "energy_above_hull_meV_per_atom": 14, "magnetic_order": "none"}, "notes_on_the_results": {"notes": ["The second strongest line, at 201 cm⁻¹, is 81% as strong as the strongest, so a small error could make them change places.", "The Born charges, as means over directions and each element's atoms, are 1.13 for Ag, 2.27 for Cd, 3.11 for Sn and −1.91 for S.", "The remaining notes are on the crystal's structure and ground state.", "Another structure of this formula, one from OQMD in space group Pc, lies 7 meV per atom below the crystal."]}, "run_times": {"this_property": ["r²SCAN+rVV10 finite-difference Γ-point phonons with their ground state (8 atoms, 200 k-points): 88 s on 16 vCPUs (AMD EPYC).", "r²SCAN DFPT permittivity and Born charges with their ground state (8 atoms, 200 k-points, 1,344-point k-mesh for the field's response in a reduced basis): 7.1 min on 16 vCPUs (AMD EPYC).", "Together these used 2.3 vCPU-hours."]}}